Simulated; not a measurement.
{"formula": "Sc2Te3", "space_group": "Fddd", "property": "point defect", "of": {"defect": "Sm on Sc's site", "site": ["Sc", "16g", 0.125, 0.125, 0.3746]}, "method": {"name": "r²SCAN+rVV10 supercell at one k-point, searched from several starting structures in PBEsol, corrected for its size, and set against HSE06's band edges, with the energies of the states that are stable or nearly so from a larger supercell of 120 atoms, with the 4f electrons of Sm held in the core, as many as Sm³⁺ has", "program": "VASP 6.6.1, with our DFT code for the band edges and the permittivity, and pydefect 0.10.1 for the correction", "known_error": "This sort of defect wasn't checked systematically, but donors' levels deeper than 0.1 eV were 0.4 eV from measured ones on average, and anion vacancies' 0.6 eV; any level at which the 4f shell of Sm gains or loses an electron is missing, and so is any charge that needs one; formation energies were 0.5 eV off for Schottky and Frenkel pairs, nearly all in halides, and a like calculation of neutral oxygen vacancies was 0.8 eV off; those tests had no larger supercell."}, "notes": ["The competing phases have Sm only as trivalent, so a real phase with another valence could raise the defect's least cost.", "The 4f electrons of Sm are held in the core, so any band edge, level or trapping that they would bring is left out.", "An electron that might trap itself beside it wasn't sought. Only the nearest neighbours are listed, so longer bonds may be left out. An element's sites are numbered in the order in which the structure lists them.", "The remaining notes are on the crystal's structure and ground state.", "With spin–orbit coupling a gap in r²SCAN+rVV10 is usually too narrow, so it needn't be nearer the real one than the gap without."], "caution": "Some of these results are doubtful; see the notes after them.", "values": {"host_band_gap_eV": 0.6, "stable_charges": [0], "transition_levels": [], "formation_energy_with_fermi_level_at_valence_band_top_eV": {"0": 0.31}, "formation_energy_with_fermi_level_in_mid_gap_eV": 0.31, "growth_for_these_energies": {"favours_the_defect": "most", "chemical_potentials_from_elements_at_0_K_eV": {"Sm": -2.42, "Sc": -1.72}, "in_equilibrium_with": ["solid Sm₂Te₃ from the Materials Project"]}}, "structure": {"origin_choice": 2, "cell": {"a": 8.255, "b": 11.661, "c": 24.681}, "sites": [["Sc", "16g", 0.125, 0.125, 0.0428], ["Sc", "16g", 0.125, 0.125, 0.3746], ["Te", "16e", 0.378, 0.125, 0.125], ["Te", "32h", 0.1247, 0.3749, 0.5419]], "relaxed_in": "r²SCAN+rVV10", "starting_structure": "a measured one from the Crystallography Open Database"}, "ground_state": {"method": "r²SCAN+rVV10", "program": "our DFT code", "energy_above_hull_meV_per_atom": 0, "magnetic_order": "none"}, "notes_on_the_results": {"notes": ["Charges from +2 to −2 were calculated, in a supercell of 60 atoms whose images lie 11.7 Å apart. There, at one mean-value k-point, away from Γ, VASP relaxed 54 defect structures with PBEsol, and then, with r²SCAN+rVV10, the best at each charge that the defect held. A relaxation stops, often at its first step in the second functional, once it is predicted to gain under 4 meV more in the first or 8 meV in the second, and that gain is counted. One that runs out of steps may have up to 50 meV left. The size correction (after Kumagai and Oba) uses a static permittivity of 22 to 23 by axis, from our DFT code's perturbation theory with r²SCAN. That functional gives this crystal a direct gap of only 0.26 eV, so the permittivity is a rough one, from a coarse k-mesh that avoids the points of high symmetry. Each of two sites of Sc had its own search through the charges. The numbers here are for the site Sc2, on which the defect costs least in r²SCAN+rVV10, to within 0.1 eV, in mid-gap.", "Aligned by the mean electrostatic potential, HSE06's valence-band top lies 0.14 eV below r²SCAN+rVV10's, and its conduction-band bottom 0.22 eV above r²SCAN+rVV10's, whose gap is 0.24 eV with the supercell's settings. Spin–orbit coupling is left out, and may narrow that gap by up to a few tenths of an eV. Unless it is said below, a deep level stays put while those edges move, so its depth changes by that edge's shift.", "With r²SCAN+rVV10, VASP also relaxed the states that are stable or nearly so in a larger supercell, of 120 atoms whose images lie 16.0 Å apart, and corrected them likewise. That changed their energies by −0.04 eV at 0. The results include those changes, while the structures and any other state's energy are the first cell's. Counting from the valence-band top, the first cell alone gave no level in the gap.", "The defect is neutral at every Fermi level, with no level in the gap.", "At a charge of 0, it has 6 Te at 3.00 to 3.07 Å, where Sc had 6 Te at 2.91 Å.", "The levels on the other site are only for information, and are from r²SCAN+rVV10's energies in the first supercell, counted from HSE06's valence-band top. On Sc1 it costs 0.04 eV more in mid-gap, and has no level in the gap.", "Another form of this crystal is 1 meV per atom lower, so this one may be unstable to a distortion that this supercell can't hold.", "The remaining notes are on the crystal's structure and ground state.", "In r²SCAN+rVV10, a gap as narrow as this crystal's is often half the real one, or less."]}, "run_times": {"this_property": ["Our DFT code, r²SCAN single point (20 atoms, 25 k-points): 12 s on 4 vCPUs (AMD EPYC).", "Our DFT code, r²SCAN single point (20 atoms, 96 k-points): 12 s on 16 vCPUs (AMD EPYC).", "Our DFT code, r²SCAN single point with band energies, 2 runs (20 atoms, 48 k-points): 14 s (bands at 18 k-points) and 26 s (bands at 63 k-points) on 16 vCPUs (AMD EPYC).", "Our DFT code, HSE06 single point with band energies, 2 runs (20 atoms, 32 k-points): 2.6 min (bands at 4 k-points) and 3.7 min (bands at 1 k-point) on 32 vCPUs (AMD EPYC).", "Our DFT code, r²SCAN single point with band energies (20 atoms, 32 k-points, bands at 4 k-points): 3 s on one H100 GPU.", "Our DFT code, r²SCAN DFPT permittivity and Born charges with their ground state (20 atoms, 15 k-points): 76 s on one H100 GPU.", "Our DFT code, r²SCAN DFPT Γ-point phonons with their ground state (20 atoms, 15 k-points): 39 min on 16 vCPUs (AMD EPYC).", "pydefect, finite-size charge corrections, 48 runs: 2 to 4 s each on 4 vCPUs (AMD EPYC), summing to 1.9 min.", "Its runs, timed or not, include those on the perfect crystal, and any on an element, but not those behind its hull of competing phases."]}}